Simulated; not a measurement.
{"formula": "TiPd4Zn2Sn", "space_group": "P4/mmm", "property": "Bader charges", "method": {"name": "r²SCAN, with Bader's analysis of the density", "program": "our DFT code", "known_error": "In our tests on over 100 crystals, our DFT code's and VASP's mean charges of an element differed by 0.01 e in the median, and by about 0.3 e at most, in perchlorates, where our DFT code's match a calculation with all the electrons."}, "notes": ["A Bader charge is not an oxidation state: in a salt it's usually smaller, and in an alloy it also counts how the atoms share the space.", "Our own script averages the atoms' charges, and gives any maximum of the density on a bond between two like atoms of a non-metal or metalloid to those atoms.", "Electrons between the atoms, as in an electride, count as an atom's unless the density has a maximum there.", "The values leave out spin–orbit coupling."], "values": {"mean_charges_e": {"Ti": 1.56, "Pd": -0.74, "Zn": 0.37, "Sn": 0.65}, "mean_basin_volumes_Å3": {"Ti": 9.8, "Pd": 18.1, "Zn": 12.2, "Sn": 16.3}}, "structure": {"cell": {"a": 4.409, "c": 6.314}, "sites": [["Ti", "1a", 0, 0, 0], ["Pd", "4i", 0, 0.5, 0.2415], ["Zn", "1b", 0, 0, 0.5], ["Zn", "1c", 0.5, 0.5, 0], ["Sn", "1d", 0.5, 0.5, 0.5]], "relaxed_in": "r²SCAN", "starting_structure": "a calculated one from the Open Quantum Materials Database"}, "ground_state": {"method": "r²SCAN", "program": "our DFT code", "energy_above_hull_meV_per_atom": 101, "magnetic_order": "none"}, "run_times": {"this_property": ["Our DFT code, r²SCAN single point with Bader charges (8 atoms, 720 k-points): 15 s on 4 vCPUs (AMD EPYC)."]}}